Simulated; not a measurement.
{"material": "Nb₃Au₂ on 3C-SiC(001)", "family": "contacts to silicon carbide", "design": {"semiconductor": "3C-SiC", "face": "(001)", "contact": "Nb3Au2"}, "name": "Nb₃Au₂ on 3C-SiC(001)", "semiconductor": "3C-SiC", "semiconductor_face": "(001)", "contact": "Nb3Au2", "contact_structure": "relaxed from COD 1510447", "contact_space_group": "I4/mmm", "spin": "none, so any magnetic order is left out", "terminating_element": null, "segregated_element": null, "method": "Periodic cells of alternating semiconductor and contact, each with two interfaces and its own orientation of the contact, which takes the strain. The learned potential PET-MAD chose each cell's endings and arrangement. Our DFT code then relaxed all but the semiconductor's middle in r²SCAN (PAW, 480 eV). A barrier joins r²SCAN's Fermi level to the bulk's HSE06 band edges through the electrostatic potential in that middle, with spin–orbit coupling in the valence edge. It and the interface energy are means of the cell's two interfaces. The interface energy is against the bulk semiconductor and the strained contact, whose strain energy is the learned potential's, at the chemical potentials given, which are in the middle of any range that is left free, and against the pure element for any added atoms. That with no reservoir has each cell at the potentials that favour it least, of those that the two crystals allow. A relaxation has settled once its forces are under 0.12 eV/Å and the next step promises under 0.03 eV, or once they are under 0.35 eV/Å and two steps have gained under 0.03 eV.", "check_against_measurements": {"summary": "This method failed its comparison with measurements on such contacts. Against 8 published barriers of cleanly laid or reacted contacts on bare 6H-SiC, it was 0.39 eV off (root mean square), and 0.18 eV too high on average. Seven more, on oxygen-covered 3C-SiC, were 0.71 eV too low. Over all 15, the difference between two contacts was 0.51 eV off, which is worse than the 0.41 eV of predicting none, and had the right sign in only 12 of 23 pairs that differ by 0.2 eV or more. Most compounds, and interface energies, are unchecked. The calculated gaps are 0.11 to 0.14 eV under the measured ones in Hara's thesis (Kyoto University). So these values are this method's, and aren't known to be a real contact's.", "properties": {}}, "notes": ["with one cell, the barrier is that of the arrangement found, and another search could give a different one", "every interface is clean and at 0 K; the search lets the outer 3 to 4 Å of each crystal mix, which for a reactive metal can take up most or all of the contact, as that may be only 11 Å thick", "the search is short and can miss the lowest arrangement, and the barriers have no image lowering or band bending", "the k-mesh is shifted to leave out the zone's centre, so states at a band's very edge aren't sampled; a negative barrier means that the Fermi level lies in the band, and its size is rough", "VASP supplied the band edges' small steps from the k-mesh to the true extrema, and the spin–orbit shift"], "electron_barrier_eV": 0.54, "hole_barrier_eV": 1.69, "hse06_band_gap_eV": 2.22, "interface_energy_J_per_m2": 2.1, "interface_energy_with_no_reservoir_J_per_m2": 2.48, "values_are": "means over the cells", "cells_without_a_result": 0, "barrier_standard_error_eV": 0.27, "barrier_standard_error_is": "from the 0.27 eV by which such a contact's cells usually scatter", "chemical_potentials_against_the_elements_eV": {"Si": -0.36, "C": -0.36, "Nb": -0.16, "Au": -0.24}, "cells": [{"contact_face": "(001)", "contact_strains_percent": [1.2, 1.2], "area_angstrom2": 47.4, "formula": "C45Au20Nb25Si49", "electron_barrier_eV": 0.54, "hole_barrier_eV": 1.69, "interface_energy_J_per_m2": 2.1, "rough_electron_barriers_at_the_semiconductors_upper_and_lower_faces_from_the_field_in_its_middle_eV": [0.32, 0.76], "k_mesh": [4, 4, 1], "largest_force_eV_per_angstrom": 0.069, "relaxation_settled": true, "thickest_mixed_layer_angstrom": 0.0, "contact_atoms": 45, "contact_atoms_over_3.6_angstrom_from_the_semiconductors": 34, "structure_from_the_learned_potential": {"lattice_angstrom": [[3.079, 6.157, 0.0], [-6.157, 3.079, 0.0], [-2.804, 1.451, 38.669]], "species": ["Au", "Au", "Au", "Au", "Au", "Au", "Au", "Au", "Nb", "Si", "Si", "Si", "Si", "C", "C", "C", "C", "C", "Si", "Si", "Si", "Si", "Si", "C", "C", "C", "C", "C", "Si", "Si", "Si", "Si", "Si", "C", "C", "C", "C", "C", "Si", "Si", "Si", "Si", "Si", "C", "C", "C", "C", "C", "Si", "Si", "Si", "Si", "Si", "C", "C", "C", "C", "C", "Si", "Si", "Si", "Si", "Si", "C", "C", "C", "C", "C", "Si", "Si", "Si", "Si", "Si", "C", "C", "C", "C", "C", "Si", "Si", "Si", "Si", "Si", "C", "C", "C", "C", "C", "Si", "Si", "Si", "Si", "Si", "C", "C", "C", "C", "C", "Si", "Si", "Si", "Si", "Si", "Au", "Au", "Au", "Au", "Nb", "Nb", "Nb", "Nb", "Nb", "Nb", "Nb", "Nb", "Nb", "Nb", "Nb", "Nb", "Au", "Au", "Au", "Au", "Au", "Au", "Au", "Au", "Nb", "Nb", "Nb", "Nb", "Nb", "Nb", "Nb", "Nb", "Nb", "Nb", "Nb", "Nb"], "cartesian_positions_angstrom": [[-4.834, 3.193, -14.017], [-3.358, 6.238, -14.01], [-1.8, 1.677, -13.896], [-0.311, 4.658, -13.872], [-0.993, 7.098, -12.511], [0.448, 2.272, -12.405], [2.238, 5.372, -12.384], [-2.749, 4.236, -12.13], [-1.691, 1.51, -10.717], [-4.583, 4.648, -10.41], [1.179, 4.649, -10.354], [-1.246, 4.604, -10.304], [-1.255, 7.676, -10.25], [-4.638, 3.109, -9.301], [-4.587, 6.167, -9.292], [-1.506, 3.046, -9.25], [1.493, 6.177, -9.238], [-1.549, 6.152, -9.221], [3.057, 6.168, -8.201], [-3.065, 3.085, -8.194], [0.019, 3.055, -8.176], [-3.081, 6.17, -8.176], [-0.008, 6.172, -8.132], [-3.079, 7.709, -7.092], [-3.084, 4.624, -7.092], [0.006, 1.529, -7.084], [0.005, 4.606, -7.076], [-3.085, 1.562, -7.072], [-1.541, 4.616, -5.993], [1.543, 4.619, -5.989], [-1.537, 1.545, -5.988], [-4.614, 4.614, -5.989], [-1.546, 7.706, -5.987], [-4.619, 3.082, -4.896], [1.541, 3.078, -4.902], [1.539, 6.16, -4.902], [-1.54, 3.081, -4.9], [-1.541, 6.159, -4.905], [0.0, 6.157, -3.81], [-3.079, 3.079, -3.81], [-3.079, 6.157, -3.81], [0.0, 0.0, -3.81], [0.0, 3.079, -3.81], [-3.079, 1.539, -2.721], [-3.079, 4.618, -2.721], [-3.079, 7.696, -2.721], [0.0, 1.539, -2.721], [0.0, 4.618, -2.721], [1.539, 4.618, -1.633], [-1.539, 1.539, -1.633], [-1.539, 4.618, -1.633], [-1.539, 7.696, -1.633], [-4.618, 4.618, -1.633], [1.539, 6.157, -0.544], [-1.539, 3.079, -0.544], [-1.539, 6.157, -0.544], [-4.618, 3.079, -0.544], [1.539, 3.079, -0.544], [-3.079, 6.157, 0.544], [0.0, 0.0, 0.544], [0.0, 3.079, 0.544], [0.0, 6.157, 0.544], [-3.079, 3.079, 0.544], [-3.079, 7.696, 1.633], [0.0, 1.539, 1.633], [0.0, 4.618, 1.633], [-3.079, 1.539, 1.633], [-3.079, 4.618, 1.633], [-1.539, 4.618, 2.721], [-1.539, 7.696, 2.721], [-4.618, 4.618, 2.721], [1.539, 4.618, 2.721], [-1.539, 1.539, 2.721], [-1.539, 6.157, 3.81], [-4.618, 3.079, 3.81], [1.539, 3.079, 3.81], [1.539, 6.157, 3.81], [-1.539, 3.079, 3.81], [0.002, 3.081, 4.903], [-0.002, 6.151, 4.904], [-3.084, 3.073, 4.895], [-3.078, 6.155, 4.89], [0.006, 0.001, 4.895], [-3.089, 4.615, 5.98], [-3.068, 7.694, 5.98], [-0.01, 7.691, 5.997], [0.01, 1.539, 5.995], [0.0, 4.616, 6.016], [-1.538, 1.534, 7.062], [1.577, 4.624, 7.082], [-1.576, 4.604, 7.082], [-4.604, 4.638, 7.088], [-1.552, 7.668, 7.089], [1.56, 6.182, 8.165], [-1.559, 3.044, 8.163], [-4.617, 3.074, 8.167], [-4.578, 6.178, 8.19], [-1.578, 6.128, 8.192], [0.008, 5.836, 9.213], [-0.004, 3.383, 9.215], [0.023, 0.199, 9.232], [-3.098, 2.879, 9.23], [-3.079, 6.152, 9.384], [-0.578, 7.232, 11.063], [0.593, 1.987, 11.063], [-2.59, 4.158, 11.113], [-3.544, 8.137, 11.109], [0.01, 4.611, 12.392], [-1.532, 1.529, 12.662], [-3.072, 6.15, 12.79], [-4.608, 3.072, 12.854], [-2.242, 3.843, 14.143], [2.264, 5.383, 14.143], [0.764, 2.328, 14.151], [-0.745, 6.899, 14.153], [-3.069, 6.153, 15.712], [0.01, 4.614, 15.657], [-4.608, 3.076, 15.731], [-1.528, 1.534, 15.667], [0.773, 2.312, 17.186], [-2.288, 3.841, 17.182], [2.311, 5.383, 17.184], [-0.75, 6.914, 17.184], [-3.065, 6.152, 18.715], [0.011, 4.614, 18.702], [-4.606, 3.071, 18.708], [-1.529, 1.533, 18.701], [0.776, 2.306, 20.21], [-2.291, 3.84, 20.211], [2.314, 5.386, 20.214], [-0.754, 6.921, 20.22], [-1.531, 1.539, 21.718], [-4.608, 3.081, 21.727], [0.01, 4.622, 21.719], [-3.064, 6.159, 21.743], [0.816, 2.307, 23.216], [-2.317, 3.859, 23.225], [2.341, 5.369, 23.228], [-0.796, 6.957, 23.231]]}, "structure_relaxed_in_r2scan": {"lattice_angstrom": [[3.079, 6.157, 0.0], [-6.157, 3.079, 0.0], [-2.81, 1.466, 38.649]], "species": ["Au", "Au", "Au", "Au", "Au", "Au", "Au", "Au", "Nb", "Si", "Si", "Si", "Si", "C", "C", "C", "C", "C", "Si", "Si", "Si", "Si", "Si", "C", "C", "C", "C", "C", "Si", "Si", "Si", "Si", "Si", "C", "C", "C", "C", "C", "Si", "Si", "Si", "Si", "Si", "C", "C", "C", "C", "C", "Si", "Si", "Si", "Si", "Si", "C", "C", "C", "C", "C", "Si", "Si", "Si", "Si", "Si", "C", "C", "C", "C", "C", "Si", "Si", "Si", "Si", "Si", "C", "C", "C", "C", "C", "Si", "Si", "Si", "Si", "Si", "C", "C", "C", "C", "C", "Si", "Si", "Si", "Si", "Si", "C", "C", "C", "C", "C", "Si", "Si", "Si", "Si", "Si", "Au", "Au", "Au", "Au", "Nb", "Nb", "Nb", "Nb", "Nb", "Nb", "Nb", "Nb", "Nb", "Nb", "Nb", "Nb", "Au", "Au", "Au", "Au", "Au", "Au", "Au", "Au", "Nb", "Nb", "Nb", "Nb", "Nb", "Nb", "Nb", "Nb", "Nb", "Nb", "Nb", "Nb"], "cartesian_positions_angstrom": [[-4.772, 3.21, -13.959], [-3.398, 6.204, -13.981], [-1.81, 1.619, -13.84], [-0.246, 4.638, -13.81], [-1.028, 7.034, -12.497], [0.416, 2.242, -12.355], [2.37, 5.337, -12.297], [-2.718, 4.218, -12.117], [-1.729, 1.45, -10.791], [-4.533, 4.648, -10.397], [1.19, 4.635, -10.328], [-1.253, 4.576, -10.268], [-1.278, 7.684, -10.236], [-4.636, 3.109, -9.288], [-4.575, 6.16, -9.28], [-1.5, 3.025, -9.25], [1.488, 6.168, -9.238], [-1.556, 6.15, -9.213], [3.055, 6.167, -8.196], [-3.05, 3.079, -8.192], [0.018, 3.042, -8.176], [-3.079, 6.168, -8.162], [-0.009, 6.179, -8.128], [-3.079, 7.71, -7.085], [-3.082, 4.617, -7.083], [0.006, 1.525, -7.075], [0.005, 4.605, -7.079], [-3.086, 1.561, -7.063], [-1.539, 4.614, -5.994], [1.54, 4.618, -5.99], [-1.538, 1.544, -5.986], [-4.614, 4.61, -5.989], [-1.545, 7.708, -5.986], [-4.619, 3.08, -4.89], [1.541, 3.077, -4.901], [1.539, 6.158, -4.898], [-1.539, 3.08, -4.896], [-1.54, 6.158, -4.903], [0.0, 6.157, -3.81], [-3.079, 3.079, -3.81], [-3.079, 6.157, -3.81], [0.0, 0.0, -3.81], [0.0, 3.079, -3.81], [-3.079, 1.539, -2.721], [-3.079, 4.618, -2.721], [-3.079, 7.696, -2.721], [0.0, 1.539, -2.721], [0.0, 4.618, -2.721], [1.539, 4.618, -1.633], [-1.539, 1.539, -1.633], [-1.539, 4.618, -1.633], [-1.539, 7.696, -1.633], [-4.618, 4.618, -1.633], [1.539, 6.157, -0.544], [-1.539, 3.079, -0.544], [-1.539, 6.157, -0.544], [-4.618, 3.079, -0.544], [1.539, 3.079, -0.544], [-3.079, 6.157, 0.544], [0.0, 0.0, 0.544], [0.0, 3.079, 0.544], [0.0, 6.157, 0.544], [-3.079, 3.079, 0.544], [-3.079, 7.696, 1.633], [0.0, 1.539, 1.633], [0.0, 4.618, 1.633], [-3.079, 1.539, 1.633], [-3.079, 4.618, 1.633], [-1.539, 4.618, 2.721], [-1.539, 7.696, 2.721], [-4.618, 4.618, 2.721], [1.539, 4.618, 2.721], [-1.539, 1.539, 2.721], [-1.539, 6.157, 3.81], [-4.618, 3.079, 3.81], [1.539, 3.079, 3.81], [1.539, 6.157, 3.81], [-1.539, 3.079, 3.81], [0.001, 3.083, 4.903], [-0.001, 6.153, 4.903], [-3.085, 3.075, 4.894], [-3.078, 6.157, 4.887], [0.006, 0.003, 4.894], [-3.09, 4.619, 5.97], [-3.066, 7.696, 5.971], [-0.008, 7.692, 5.989], [0.009, 1.543, 5.989], [0.0, 4.618, 6.015], [-1.539, 1.539, 7.056], [1.581, 4.621, 7.075], [-1.581, 4.614, 7.075], [-4.606, 4.642, 7.08], [-1.55, 7.672, 7.08], [1.562, 6.178, 8.148], [-1.561, 3.057, 8.148], [-4.617, 3.078, 8.152], [-4.576, 6.173, 8.185], [-1.58, 6.141, 8.186], [0.009, 5.854, 9.212], [-0.008, 3.38, 9.212], [0.018, 0.16, 9.215], [-3.095, 2.918, 9.215], [-3.078, 6.158, 9.39], [-0.477, 7.272, 11.079], [0.486, 1.962, 11.077], [-2.599, 4.143, 11.141], [-3.547, 8.165, 11.14], [0.004, 4.617, 12.472], [-1.533, 1.533, 12.768], [-3.073, 6.154, 12.8], [-4.612, 3.077, 12.884], [-2.261, 3.852, 14.187], [2.276, 5.379, 14.189], [0.771, 2.332, 14.191], [-0.76, 6.898, 14.192], [-3.071, 6.156, 15.728], [0.003, 4.617, 15.671], [-4.61, 3.073, 15.799], [-1.532, 1.537, 15.696], [0.767, 2.316, 17.211], [-2.294, 3.845, 17.22], [2.311, 5.386, 17.218], [-0.758, 6.915, 17.214], [-3.076, 6.153, 18.741], [0.014, 4.624, 18.709], [-4.606, 3.077, 18.751], [-1.538, 1.53, 18.718], [0.76, 2.324, 20.232], [-2.268, 3.833, 20.225], [2.306, 5.396, 20.234], [-0.772, 6.914, 20.263], [-1.538, 1.534, 21.728], [-4.615, 3.074, 21.757], [0.007, 4.616, 21.734], [-3.061, 6.157, 21.748], [0.87, 2.308, 23.226], [-2.346, 3.815, 23.257], [2.316, 5.382, 23.268], [-0.766, 6.935, 23.27]]}}], "notes_on_the_results": {"notes": ["the search could add or remove atoms at the chemical potentials given, as if from a reservoir, and the interface energy includes what that gained; had the two crystals been their only source, with pure elements left over, the same cells would give 2.48 J/m², or less if those elements reacted in turn"]}, "run_times": ["structure search with the learned potential PET-MAD (139 atoms): 559 s on 16 vCPUs (AMD EPYC).", "r²SCAN relaxation in our DFT code (139 atoms): 708 s on 16 vCPUs (Intel Xeon).", "r²SCAN single point in our DFT code (139 atoms): 385 s on 16 vCPUs (Intel Xeon)."]}